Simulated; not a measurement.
{"formula": "Zn2V2O7", "space_group": "C2/c", "property": "Bader charges", "method": {"name": "r²SCAN, with Bader's analysis of the density", "program": "our DFT code", "known_error": "In our tests on over 100 crystals, our DFT code's and VASP's mean charges of an element differed by 0.01 e in the median, and by about 0.3 e at most, in perchlorates, where our DFT code's match a calculation with all the electrons."}, "notes": ["Sites are numbered by element in the order of the structure's list, and are given only where an element's atoms differ by 0.05 e or more.", "A Bader charge is not an oxidation state: in a salt it's usually smaller, and in an alloy it also counts how the atoms share the space.", "Our own script averages the atoms' charges, and gives any maximum of the density on a bond between two like atoms of a non-metal or metalloid to those atoms.", "The remaining notes are on the crystal's structure and ground state.", "In our tests on thirteen oxides of pentavalent V, the gap in r²SCAN was from 13% narrower than the measured one to 30% wider, and more often wider."], "values": {"mean_charges_e": {"Zn": 1.44, "V": 2.3, "O": -1.07}, "charges_of_unlike_sites_e": {"O1": -1.06, "O2": -1.1, "O3": -1.1, "O4": -1.01}, "mean_basin_volumes_Å3": {"Zn": 10.0, "V": 7.4, "O": 15.7}}, "structure": {"cell": {"a": 7.466, "b": 8.264, "c": 10.099, "beta": 111.62}, "sites": [["Zn", "8f", 0.1774, 0.0744, 0.4792], ["V", "8f", 0.2439, 0.2546, 0.7937], ["O", "4e", 0, 0.6887, 0.25], ["O", "8f", 0.1108, 0.0962, 0.1048], ["O", "8f", 0.2151, 0.2704, 0.3617], ["O", "8f", 0.2162, 0.4167, 0.1143]], "relaxed_in": "r²SCAN", "starting_structure": "a calculated one from the Materials Project"}, "ground_state": {"method": "r²SCAN", "program": "our DFT code", "energy_above_hull_meV_per_atom": 0, "magnetic_order": "none"}, "run_times": {"this_property": ["Our DFT code, r²SCAN single point with Bader charges (22 atoms, 144 k-points): 13 s on 16 vCPUs (Intel Xeon)."]}}